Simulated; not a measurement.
{"material": "amorphous SiO₂/largely crystalline HfO₂ with an oxide layer of 75% Sn and 25% Al", "family": "dipole layers between amorphous silica and largely crystalline hafnia", "design": {"dopant": "Sn", "codopant": "Al", "share": 25}, "added_cations_1e14_per_cm2": {"Al": 1.81, "Sn": 5.44}, "method": "Learned potentials made this structure. NEP89 quenched the two films, and PET-MAD relaxed them, and then, with every mass set to 25 u, melted the middle of the stack at 5000 K, held it at 3200 K for 4.5 ps, cooled it to 1400 K in 9 ps and then to 100 K, and relaxed it. r²SCAN at 500 eV (PAW, Γ point, dipole correction) then relaxed it for up to 12 steps, towards 0.12 eV/Å. Atoms tagged 0 stayed where the potentials put them, and those tagged 2 moved as one body. The undoped stacks' and crystalline oxides' values were calculated beforehand in the DFT code, with the same PAW files. A threshold shift is the vacuum step of a blank, which is the same stack with a layer of HfO₂, less this stack's.", "check_against_measurements": "This method missed its check: for six elements, differences between mean shifts were 0.32 V off, where 0.25 was allowed and predicting no change gives 0.44. That supports a large change's direction, and not its size. The other quantities are unchecked. Measured with Al alone, in other stacks: +40 mV for each 10¹⁴/cm² (Suarez-Segovia et al., IEEE Electron Device Letters), and +0.12 V for 0.56 nm of its oxide (Zheng et al., IEEE Transactions on Electron Devices, 2022). No measured shift was compared for Sn.", "limits": "There is no silicon channel, gate metal or fixed charge, and the layer was put at the interface by hand. The potentials have no explicit long-range electrostatics. PET-MAD's energies favour large dipoles more than r²SCAN's do, so it probably exaggerates differences between layers. The slab's free faces can set its gap. The melt's height is fixed by an assumed volume for each oxide, which the added thickness mostly repeats.", "note": "This is one small glass. Its step scatters from glass to glass by 0.6 to 1.2 V, depending on the layer, so only the mean of many is a prediction. A state's shares are as the DFT code divides it among the atoms, and another division would give other shares.", "zero_of_the_shifts": "The blank only adds HfO₂ to HfO₂, which should shift nothing, yet its vacuum step lies 0.26 ± 0.05 V from that of the stack with no layer, for an unknown cause. So the zero of these shifts is unsure by about that much, and those from the blank were mostly more negative than the measured ones.", "threshold_shift_of_all_cells_V": {"mean": 0.015, "standard_error": 0.067, "cells": 117, "mean_from_the_stack_with_no_layer": 0.282}, "r2SCAN": {"vacuum_step_hafnia_less_silica_eV": -1.931, "slab_gap_eV": 3.036, "highest_filled_state_shares": {"Si": 0.03, "O": 0.97, "Hf": 0.0, "Sn": 0.0, "Al": 0.0}, "lowest_empty_state_shares": {"Si": 0.02, "O": 0.59, "Hf": 0.05, "Sn": 0.32, "Al": 0.02}, "threshold_shift_V": 0.147, "largest_force_left_eV_per_angstrom": 0.088, "dopants": {"Al": {"effective_coordination_number": 3.95, "oxygen_bond_angstrom": 1.781, "share_of_its_oxygens_on_Si": 0.29, "share_of_its_oxygens_on_Hf": 0.43}, "Sn": {"effective_coordination_number": 4.76, "oxygen_bond_angstrom": 2.012, "share_of_its_oxygens_on_Si": 0.36, "share_of_its_oxygens_on_Hf": 0.48}}, "Si_O_Si_bridges": 42, "oxygens_on_one_Si": 12, "O_O_bonds": 0}, "structure_from_the_learned_potentials": {"cell_angstrom": [10.5, 10.5, 29.0], "elements": "Si Si Si O O Si O Si O O O O O Si O Si O Si O O O Si O O Si O O O O O Si Si Si O Si Si O Si O O O O Si O Si O O O O O Si Si O O O Si Si O O O Si O O Si O O O O O O O O O O Hf O Hf Hf Hf O O Hf O O O O O O Hf Hf O Hf Hf O O Hf Hf O O Hf Hf Hf O O O Hf O Hf O Hf Hf O O O O O Hf O O Hf O O O O O O O O O O Hf O O O O O Hf O O Hf O O O Hf O O Sn O O O Sn O Sn O O Al O Sn Al O O Sn O O Sn O O", "tags": "01111111100001010101110111110010001100111110011111000000000100001001011121112222112112211221212212122121211122121112112211112121121122212122222111111111111111111111111", "positions_angstrom": [[6.223, 4.49, 6.479], [6.135, 4.534, 9.537], [8.244, 2.624, 10.67], [3.422, 1.957, 14.922], [9.195, 8.432, 13.193], [1.135, 5.602, 10.946], [0.887, 4.888, 9.494], [10.207, 9.643, 12.83], [8.047, 5.989, 13.298], [4.187, 0.811, 5.828], [7.568, 8.087, 5.93], [6.368, 3.982, 8.007], [7.666, 4.291, 5.731], [5.006, 8.016, 12.898], [9.73, 7.758, 7.411], [3.573, 10.398, 11.507], [4.166, 2.169, 8.023], [9.464, 1.437, 14.625], [9.373, 4.705, 7.666], [8.631, 2.951, 12.193], [2.71, 0.899, 12.43], [3.357, 8.098, 15.602], [4.89, 8.663, 6.284], [1.007, 9.481, 13.77], [8.053, 7.451, 12.589], [6.712, 6.011, 9.848], [8.236, 7.469, 10.967], [6.552, 9.171, 10.355], [3.679, 10.112, 8.122], [10.27, 10.38, 7.139], [7.266, 10.344, 9.432], [9.988, 9.17, 8.153], [6.169, 7.696, 6.739], [6.127, 0.39, 8.304], [6.998, 7.616, 9.869], [4.171, 5.294, 11.598], [9.416, 6.224, 5.382], [9.2, 7.764, 5.877], [9.453, 3.113, 9.717], [2.574, 5.194, 11.524], [0.542, 1.44, 15.304], [0.107, 9.582, 11.253], [1.224, 8.77, 10.369], [8.571, 9.499, 8.83], [10.389, 3.931, 8.678], [4.55, 6.901, 11.81], [7.881, 1.052, 10.326], [6.874, 3.42, 10.403], [1.104, 7.202, 10.685], [8.493, 0.671, 15.649], [9.216, 4.729, 6.035], [3.746, 9.859, 6.502], [6.428, 7.874, 8.363], [5.076, 3.48, 5.874], [2.205, 9.547, 5.962], [0.645, 10.102, 5.806], [0.906, 2.618, 6.136], [0.977, 9.071, 8.773], [0.717, 1.18, 5.334], [4.636, 4.691, 10.151], [3.995, 2.358, 6.402], [5.842, 6.102, 6.441], [2.51, 2.918, 6.01], [4.596, 0.791, 8.785], [4.394, 0.776, 10.394], [0.59, 2.769, 7.756], [10.373, 3.712, 5.46], [2.686, 9.31, 10.723], [10.183, 8.895, 5.111], [6.604, 8.047, 13.025], [4.491, 9.506, 12.534], [4.896, 4.499, 12.81], [9.778, 4.606, 22.067], [8.133, 3.179, 19.843], [1.193, 4.678, 18.746], [0.948, 3.098, 19.925], [1.029, 0.471, 22.36], [6.278, 8.379, 23.457], [2.774, 3.132, 23.459], [6.278, 9.853, 22.068], [2.75, 9.356, 18.489], [9.715, 1.903, 19.68], [6.277, 1.88, 21.874], [0.994, 0.555, 20.156], [4.71, 8.555, 19.818], [4.526, 1.836, 23.832], [1.028, 1.841, 23.832], [9.884, 5.903, 18.176], [6.448, 1.857, 19.769], [9.778, 3.134, 23.46], [2.779, 9.856, 22.074], [9.738, 7.284, 19.783], [6.275, 3.131, 23.459], [9.464, 0.393, 18.249], [1.028, 7.089, 23.833], [9.781, 8.384, 23.461], [4.789, 9.756, 18.107], [2.778, 1.883, 21.874], [2.524, 4.64, 14.303], [4.528, 0.469, 22.359], [4.525, 5.717, 22.353], [7.952, 9.937, 17.12], [6.281, 7.129, 21.87], [4.532, 5.995, 20.205], [8.024, 1.836, 23.831], [0.772, 9.914, 18.394], [7.859, 8.133, 15.811], [2.686, 1.768, 19.493], [8.029, 7.086, 23.826], [1.027, 5.722, 22.357], [6.44, 7.46, 19.828], [1.024, 4.283, 23.886], [9.728, 3.192, 17.888], [3.122, 3.627, 18.889], [0.037, 5.185, 12.024], [4.526, 4.277, 23.88], [7.957, 4.62, 18.442], [0.994, 5.975, 20.276], [9.784, 1.885, 21.876], [2.778, 8.381, 23.459], [5.859, 10.108, 16.124], [6.056, 3.571, 18.568], [1.418, 1.398, 17.818], [8.059, 0.778, 20.362], [8.026, 4.278, 23.882], [4.355, 7.989, 16.91], [9.78, 9.856, 22.073], [8.171, 8.435, 19.931], [8.041, 5.857, 20.11], [6.277, 4.603, 22.067], [2.842, 7.564, 19.77], [6.233, 6.1, 18.294], [4.529, 7.084, 23.826], [2.776, 7.133, 21.872], [9.788, 7.135, 21.873], [4.525, 0.948, 20.172], [8.026, 5.718, 22.355], [2.724, 6.129, 18.356], [2.775, 4.605, 22.071], [8.028, 0.467, 22.36], [4.53, 9.526, 23.884], [8.026, 9.528, 23.885], [1.03, 9.531, 23.889], [6.202, 7.031, 16.432], [7.812, 5.603, 16.519], [10.35, 5.758, 14.952], [5.015, 1.351, 15.974], [9.296, 3.06, 14.722], [6.557, 8.48, 17.934], [6.596, 0.529, 18.288], [4.511, 4.952, 18.367], [0.883, 8.436, 19.799], [9.386, 6.876, 16.282], [3.055, 9.698, 15.516], [9.874, 8.515, 17.466], [0.535, 2.577, 16.765], [5.854, 2.98, 15.338], [9.276, 4.467, 13.31], [1.554, 5.464, 15.422], [4.057, 1.156, 17.715], [2.096, 7.122, 15.717], [4.323, 4.057, 14.642], [4.475, 7.626, 14.432], [9.584, 0.614, 13.234], [2.159, 0.508, 14.295], [4.775, 5.332, 16.289], [1.348, 4.187, 16.714]]}, "structure_after_r2SCAN": {"cell_angstrom": [10.5, 10.5, 29.0], "elements": "Si Si Si O O Si O Si O O O O O Si O Si O Si O O O Si O O Si O O O O O Si Si Si O Si Si O Si O O O O Si O Si O O O O O Si Si O O O Si Si O O O Si O O Si O O O O O O O O O O Hf O Hf Hf Hf O O Hf O O O O O O Hf Hf O Hf Hf O O Hf Hf O O Hf Hf Hf O O O Hf O Hf O Hf Hf O O O O O Hf O O Hf O O O O O O O O O O Hf O O O O O Hf O O Hf O O O Hf O O Sn O O O Sn O Sn O O Al O Sn Al O O Sn O O Sn O O", "tags": "01111111100001010101110111110010001100111110011111000000000100001001011121112222112112211221212212122121211122121112112211112121121122212122222111111111111111111111111", "positions_angstrom": [[6.223, 4.49, 6.479], [6.18, 4.542, 9.516], [8.235, 2.604, 10.65], [3.625, 1.742, 14.792], [9.324, 8.325, 13.129], [1.204, 5.563, 10.886], [0.952, 4.856, 9.44], [10.316, 9.547, 12.774], [8.144, 5.924, 13.193], [4.187, 0.811, 5.828], [7.568, 8.087, 5.93], [6.368, 3.982, 8.007], [7.666, 4.291, 5.731], [5.136, 7.98, 12.797], [9.73, 7.758, 7.411], [3.625, 10.31, 11.456], [4.166, 2.169, 8.023], [9.586, 1.338, 14.486], [9.373, 4.705, 7.666], [8.611, 2.888, 12.188], [2.704, 0.779, 12.355], [3.51, 7.89, 15.474], [4.89, 8.663, 6.284], [1.08, 9.346, 13.752], [8.164, 7.394, 12.498], [6.806, 5.994, 9.836], [8.335, 7.48, 10.883], [6.576, 9.147, 10.354], [3.679, 10.112, 8.122], [10.27, 10.38, 7.139], [7.262, 10.333, 9.425], [9.988, 9.17, 8.153], [6.169, 7.696, 6.739], [6.127, 0.39, 8.304], [7.046, 7.607, 9.839], [4.25, 5.322, 11.498], [9.416, 6.224, 5.382], [9.2, 7.764, 5.877], [9.453, 3.134, 9.73], [2.656, 5.237, 11.478], [0.678, 1.297, 15.128], [0.217, 9.545, 11.214], [1.294, 8.712, 10.325], [8.571, 9.499, 8.83], [10.389, 3.931, 8.678], [4.669, 6.919, 11.673], [7.874, 1.042, 10.313], [6.868, 3.408, 10.399], [1.111, 7.156, 10.643], [8.62, 0.553, 15.5], [9.216, 4.729, 6.035], [3.746, 9.859, 6.502], [6.428, 7.874, 8.363], [5.076, 3.48, 5.874], [2.205, 9.547, 5.962], [0.645, 10.102, 5.806], [0.906, 2.618, 6.136], [0.977, 9.071, 8.773], [0.717, 1.18, 5.334], [4.662, 4.728, 10.044], [3.995, 2.358, 6.402], [5.842, 6.102, 6.441], [2.51, 2.918, 6.01], [4.596, 0.791, 8.785], [4.429, 0.746, 10.391], [0.59, 2.769, 7.756], [10.373, 3.712, 5.46], [2.787, 9.186, 10.669], [10.183, 8.895, 5.111], [6.728, 8.015, 12.942], [4.561, 9.47, 12.519], [5.037, 4.532, 12.674], [10.0, 4.337, 21.823], [8.337, 2.935, 19.585], [1.405, 4.425, 18.54], [1.19, 2.836, 19.711], [1.251, 0.202, 22.116], [6.5, 8.11, 23.213], [2.996, 2.864, 23.215], [6.5, 9.584, 21.824], [2.986, 9.206, 18.338], [9.936, 1.656, 19.451], [6.499, 1.612, 21.63], [1.208, 0.3, 19.909], [4.932, 8.307, 19.611], [4.748, 1.567, 23.588], [1.25, 1.572, 23.588], [10.082, 5.691, 17.928], [6.666, 1.627, 19.532], [9.999, 2.866, 23.215], [3.001, 9.587, 21.829], [9.964, 7.031, 19.557], [6.496, 2.862, 23.215], [9.697, 0.162, 18.022], [1.25, 6.82, 23.589], [10.003, 8.114, 23.217], [5.001, 9.559, 17.91], [3.0, 1.614, 21.63], [2.661, 4.351, 14.097], [4.749, 0.2, 22.115], [4.747, 5.448, 22.108], [8.17, 9.717, 16.909], [6.503, 6.86, 21.626], [4.759, 5.734, 19.969], [8.245, 1.567, 23.586], [1.004, 9.678, 18.128], [8.049, 7.935, 15.623], [2.913, 1.511, 19.238], [8.25, 6.817, 23.582], [1.249, 5.453, 22.112], [6.656, 7.222, 19.588], [1.246, 4.014, 23.642], [9.982, 2.985, 17.706], [3.333, 3.387, 18.65], [0.13, 5.061, 11.947], [4.748, 4.008, 23.636], [8.149, 4.386, 18.206], [1.174, 5.709, 20.048], [10.006, 1.616, 21.632], [3.0, 8.112, 23.215], [6.021, 9.88, 15.904], [6.255, 3.352, 18.332], [1.645, 1.169, 17.568], [8.272, 0.538, 20.119], [8.248, 4.01, 23.638], [4.52, 7.759, 16.771], [10.002, 9.587, 21.828], [8.399, 8.181, 19.668], [8.249, 5.605, 19.869], [6.499, 4.334, 21.823], [3.071, 7.352, 19.547], [6.428, 5.879, 18.046], [4.751, 6.815, 23.582], [2.998, 6.864, 21.628], [10.01, 6.866, 21.629], [4.758, 0.668, 19.931], [8.248, 5.449, 22.111], [2.928, 5.903, 18.157], [2.996, 4.336, 21.826], [8.249, 0.198, 22.115], [4.752, 9.257, 23.64], [8.248, 9.259, 23.641], [1.252, 9.262, 23.645], [6.371, 6.847, 16.202], [8.003, 5.402, 16.281], [10.523, 5.572, 14.75], [5.275, 1.167, 15.766], [9.458, 2.952, 14.623], [6.75, 8.275, 17.716], [6.829, 0.327, 18.043], [4.709, 4.728, 18.13], [1.102, 8.179, 19.518], [9.568, 6.673, 16.079], [3.148, 9.477, 15.448], [10.112, 8.316, 17.18], [0.755, 2.383, 16.569], [6.063, 2.775, 15.023], [9.363, 4.385, 13.234], [1.73, 5.236, 15.2], [4.305, 0.976, 17.504], [2.279, 6.875, 15.535], [4.482, 3.848, 14.429], [4.639, 7.483, 14.306], [9.682, 0.522, 13.099], [2.304, 0.325, 14.226], [4.957, 5.105, 16.067], [1.552, 3.987, 16.5]]}, "run_times": ["melt and quench of 2 cells with the learned potential PET-MAD, 64 runs (167 atoms): 3,048 to 6,376 s each on 4 vCPUs (AMD EPYC, Intel Xeon).", "r²SCAN relaxation, 128 runs (167 atoms): 121 to 1,069 s each on 16 vCPUs (AMD EPYC, Intel Xeon).", "HSE06 single point, 2 runs (167 atoms): 649 to 962 s each on 16 vCPUs (Intel Xeon)."]}